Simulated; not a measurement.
{"formula": "VRu2Pt", "space_group": "P4/mmm", "property": "electric field gradients and quadrupole couplings", "method": {"name": "r²SCAN", "program": "dft", "known_error": "These runs use's own PAW data, which differ from the ground state's."}, "notes": ["The gradients are for atoms at rest. Vzz is the tensor's principal value of largest size. A coupling is the size of eQVzz/h, for the isotope's tabulated quadrupole moment Q (Stone, IAEA, INDC(NDS)-0833, 2021).", "Spin–orbit coupling is left out, which can move the gradients at and beside Pt. In our tests it moved some heavy elements' by next to nothing, and Bi's in Bi₂Se₃ by over half.", "We haven't compared a gradient at Pt with measurement, so the known error doesn't cover it."], "caution": "Some of these results are doubtful; see the notes after them.", "values": {"sites": {"V": {"Vzz_1e21_V_per_m2": -0.55, "asymmetry": 0.0, "isotope": "51V", "quadrupole_coupling_size_MHz": 0.695, "highest_NQR_line_MHz": 0.149}, "Ru": {"Vzz_1e21_V_per_m2": 1.13, "asymmetry": 0.99, "isotope": "101Ru", "quadrupole_coupling_size_MHz": 12.6, "highest_NQR_line_MHz": 3.34}, "Pt": {"Vzz_1e21_V_per_m2": -3.66, "asymmetry": 0.0, "Vzz_axis": "along c"}}}, "structure": {"cell": {"a": 3.807, "c": 3.792}, "sites": [["V", "1a", 0, 0, 0], ["Ru", "2e", 0, 0.5, 0.5], ["Pt", "1c", 0.5, 0.5, 0]], "relaxed_in": "r²SCAN", "starting_structure": "a calculated one from the Open Quantum Materials Database"}, "ground_state": {"method": "r²SCAN", "program": "dft", "energy_above_hull_meV_per_atom": 18, "magnetic_order": "none"}, "notes_on_the_results": {"notes": ["By Löwdin's projections in the DFT code, Pt's d orbitals hold 8.78 electrons, and dxy + dx²−y² − (dxz + dyz)/2 − dz² is +0.02, with z along the axis of Vzz. These counts move charge from anions to cations, so they compare only between sites with like neighbours, and to about 0.03 electron. A positive imbalance makes Vzz more positive, but uneven p orbitals, which aren't counted, often outweigh it.", "The gradient at Pt is what is left of large parts that cancel.", "At V and Ru, a coarser mesh of k-points may change the gradient by up to a quarter, or by 0.04 × 10²¹ V/m² where it is small.", "Where the asymmetry is near 1, Vzz's sign and axis say little."]}, "run_times": {"this_property": ["r²SCAN single point with electric field gradients (4 atoms, 17,640 k-points): 50 s on 4 vCPUs (Intel Xeon).", "r²SCAN single point with electric field gradients on a coarser k-mesh as a check (4 atoms, 6,750 k-points): 25 s on 4 vCPUs (Intel Xeon).", "r²SCAN single point (4 atoms, 3,920 k-points): 28 s on 4 vCPUs (AMD EPYC).", "Together these used 6.9 vCPU-minutes."]}}